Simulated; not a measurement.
{"formula": "Y5Pd2Sn", "space_group": "I4/mcm", "property": "electric field gradients and quadrupole couplings", "method": {"name": "r²SCAN", "program": "our DFT code", "known_error": "In our tests on 74 crystals, 83 quadrupole couplings of various elements lay typically 10% from the measured ones, and within 25% four times in five, though small ones can be far off."}, "notes": ["The gradients are for atoms at rest. Vzz is the tensor's principal value of largest size. A coupling is the size of eQVzz/h, for the isotope's tabulated quadrupole moment Q (Stone, IAEA, INDC(NDS)-0833, 2021). A site's number counts its element's sites in the structure's order.", "Spin–orbit coupling is left out, which can move the gradients at and beside Sn. In our tests it moved some heavy elements' by next to nothing, and Bi's in Bi₂Se₃ by over half.", "The gradient at Pd is what is left of large parts that cancel. In our repeats of gradients over 0.3 × 10²¹ V/m² that passed our other checks, our DFT code's and VASP's sizes differed by over a quarter at 3 of 36 sites of Pd and 12 of 55 of Pt."], "caution": "Some of these results are doubtful; see the notes after them.", "values": {"sites": {"Y1": {"Vzz_1e21_V_per_m2": 1.59, "asymmetry": 0.0}, "Y2": {"Vzz_1e21_V_per_m2": -2.04, "asymmetry": 0.01}, "Pd": {"Vzz_1e21_V_per_m2": -6.6, "asymmetry": 0.59, "Vzz_axis": "at right angles to c (towards a neighbouring Pd)", "isotope": "105Pd", "quadrupole_coupling_size_MHz": 105, "highest_NQR_line_MHz": 29.8}, "Sn": {"Vzz_1e21_V_per_m2": -1.75, "asymmetry": 0.0}}}, "structure": {"cell": {"a": 7.829, "c": 13.519}, "sites": [["Y", "4c", 0, 0, 0], ["Y", "16l", 0.1574, 0.6574, 0.1419], ["Pd", "8h", 0.3656, 0.8656, 0], ["Sn", "4a", 0, 0, 0.25]], "relaxed_in": "r²SCAN", "starting_structure": "a calculated one from the Alexandria database"}, "ground_state": {"method": "r²SCAN", "program": "our DFT code", "energy_above_hull_meV_per_atom": 17, "magnetic_order": "none"}, "notes_on_the_results": {"notes": ["By Löwdin's projections, Pd's d orbitals hold 9.29 electrons, and dxy + dx²−y² − (dxz + dyz)/2 − dz² is +0.01, with z along the axis of Vzz. These counts move charge from anions to cations, so they compare only between sites with like neighbours, and to about 0.03 electron. A positive imbalance makes Vzz more positive, but uneven p orbitals, which aren't counted, often outweigh it.", "At Y1, Y2 and Sn, a coarser mesh of k-points may change the gradient by up to a quarter, or by 0.04 × 10²¹ V/m² where it is small."]}, "run_times": {"this_property": ["Our DFT code, r²SCAN single point with electric field gradients, 2 runs (16 atoms): 11 s (245 k-points) and 16 s (432 k-points) on 16 vCPUs (AMD EPYC).", "Our DFT code, r²SCAN single point (16 atoms, 245 k-points): 13 s on 16 vCPUs (AMD EPYC).", "Together these used 11 vCPU-minutes."]}}